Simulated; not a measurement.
{"formula": "Li3Cr2ZrS6", "space_group": "C2/m", "property": "band gap", "method": {"name": "HSE06, without phonons or spin–orbit coupling", "program": "The DFT code, with its own PAW data", "known_error": "In our tests on 44 magnetic insulators of 3d metals, HSE06 missed the measured gap, mostly an edge of absorption, by 0.7 eV on average, and was usually too wide."}, "notes": ["HSE06 can open a false gap in a magnetic chalcogenide, pnictide or intermetallic compound of V, Cr, Fe, Co or Ni that is really a metal, or make a real gap far too wide: in one of our tests three times the measured one.", "The remaining notes are on the crystal's structure and ground state.", "Without a U, r²SCAN can turn an insulating sulfide or selenide with moments into a metal, as r²SCAN did GaV₄S₈ in our tests, though most such metals had no gap in HSE06 either.", "r²SCAN can give a metal moments that are too large, or that the real one lacks, and can choose the wrong order."], "structure": {"cell": {"a": 6.186, "b": 10.812, "c": 6.385, "beta": 108.4}, "sites": [["Li", "2a", 0, 0, 0], ["Li", "4g", 0, 0.333, 0], ["Cr", "4h", 0, 0.1686, 0.5], ["Zr", "2d", 0, 0.5, 0.5], ["S", "4i", 0.2363, 0, 0.7342], ["S", "8j", 0.2456, 0.1703, 0.266]], "relaxed_in": "r²SCAN", "starting_structure": "a calculated one from the Alexandria database"}, "values": {"band_gap_eV": 0.54, "gap_type": null, "least_direct_gap_eV": null}, "ground_state": {"method": "r²SCAN", "program": "dft", "energy_above_hull_meV_per_atom": 41, "band_gap_eV": 0.0, "magnetic_order": "antiferromagnetic"}, "notes_on_the_results": {"notes": ["The band edges were sought over the whole zone, but the least direct gap wasn't.", "HSE06's state is the lowest that the DFT code found in a search among other orbitals, spin states and valences, in the ground state's cell and magnetic order.", "It lies 9.4 meV per atom below the state that HSE06 reaches without a search, which has no gap.", "Atoms of Cr whose moments are alike in size in r²SCAN, at about 3.05 μB, have from 3.00 to 3.48 μB in it.", "Its electrons have less symmetry than the structure, which wasn't relaxed in that state.", "A distortion would probably widen the gap.", "The search can miss a lower state, and doesn't try orders of the charges or orbitals that need a larger cell.", "The gap is from a k-mesh of 40 points, and changes by under 1% on one of 126.", "The structure was relaxed as a metal's, since r²SCAN leaves it no gap.", "The remaining notes are on the crystal's structure and ground state.", "The ground state's Fermi level lies about 0.2 eV above a gap of about 1.5 eV, with 2 electrons between them for every 24 atoms."]}, "run_times": {"this_property": ["HSE06 single point (24 atoms, 40 k-points, spin-polarised): 28 s on 16 vCPUs (Intel Xeon).", "HSE06 search for a lower state of the electrons (24 atoms, 40 k-points, spin-polarised): 8.7 min on 16 vCPUs (Intel Xeon).", "HSE06 single point with a search for the band edges (24 atoms, 40 k-points, spin-polarised): 48 s on 16 vCPUs (Intel Xeon).", "HSE06 single point with a search for the band edges, on a denser k-mesh (24 atoms, 126 k-points, spin-polarised): 1.8 min on 16 vCPUs (Intel Xeon).", "Together these used 3.1 vCPU-hours."]}}